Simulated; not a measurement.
{"title": "Selective deposition: MoO₂Cl₂ [dichlorodioxomolybdenum] on a layer of the inhibitor BuPO₃H₂ [butylphosphonic acid] on wurtzite CoO(0001) with 5.7 bridging OH per nm² (a model of cobalt's native oxide)", "layer": {"each_molecule_binds_by": "BuPO₃H₂ → PC₄H₁₀O₃* + H*", "molecules_in_the_full_cell": 4, "molecules_per_nm2": 2.8, "note": "The layer is taken as given here, whether or not it would form and last at a process's temperature. Its groups differ in their H atoms, and by their shortest bonds the cell has 3 PC₄H₉O₃ and 1 PC₄H₁₀O₃."}, "notation": "A star marks what is bound to the surface, and an inhibitor's group is written as its formula in square brackets.", "series": [{"series": "Selective deposition: MoO₂Cl₂ [dichlorodioxomolybdenum] on a layer of BuPO₃H₂ [butylphosphonic acid] on each surface", "what_changes": "the surface"}, {"series": "Selective deposition: each precursor on a layer of BuPO₃H₂ [butylphosphonic acid] on wurtzite CoO(0001) with 5.7 bridging OH per nm² (a model of cobalt's native oxide)", "what_changes": "the precursor"}, {"series": "Selective deposition: MoO₂Cl₂ [dichlorodioxomolybdenum] on a layer of each inhibitor on wurtzite CoO(0001) with 5.7 bridging OH per nm² (a model of cobalt's native oxide)", "what_changes": "the inhibitor"}], "method": {"slab": "The slab was cut from the bulk crystal, with 3 bilayers, an OH across each pair of top Co, and H on half of its back's O, so that every Co is Co(II) with four bonds. The whole slab was relaxed, and its lowest bilayer then held. An anneal with a learned potential moved half of the OH to other pairs, which r²SCAN+rVV10 found lower. Its moments are opposed, in the lowest collinear order that a search found, and its lattice is kept hexagonal. Learned potentials proposed the layer's packing. For this record DFT relaxed all but the 40 held atoms of the slab's 196 (Co₄₈P₄C₁₆H₆₀O₆₈), in a periodic cell of 12.74 by 12.74 Å at 120° (1.40 nm²) that is 27.5 Å high. Those atoms and that height are the full layer's.", "dft": "Plane-wave PAW DFT, with a cutoff of 540 eV (around which the plane waves fade out), the Γ point alone, Gaussian smearing of 0.01 eV and a dipole correction. Each gas is one molecule in a box, at the same cutoff. Structures were converged on r²SCAN+rVV10's own forces, to 0.05 eV/Å, or at worst 0.1, unless a doubt says otherwise, by our optimiser, in which a learned potential only chooses the next point. Each energy is then a single point with a search for lower electronic states, magnetic ones included. That search keeps the slab's magnetic order. The values in HSE06-D3(BJ), optB88-vdW and rev-vdW-DF2 are such single points on r²SCAN+rVV10's structures, and not those methods' own minima or saddles.", "search": "The structures were proposed by the potential PET-MAD (PET-MAD-S 1.6, learned from r²SCAN without spin), with D3(BJ) added. For binding, the whole precursor was dropped on the layer from up to 30 starts, and the lowest were briefly annealed with the layer. A reaction's own start counts as bound too, unless the potential's way in to it has a hump that would hinder it. A lower start behind such a hump is noted, or listed as a reaction if it binds by over 1.8 eV. Each search's energies count from the lowest, in DFT, of a few forms of the layer alone, among them any lower one that it had itself made. These reactions were searched, unless a note says otherwise: the sort that is fastest on the clean face and up to two others, at the roomiest places that the layer leaves, and the likeliest of a few sorts of attack on the inhibitor. For each, the precursor was lowered into the layer from up to 30 starts, held with its bonds half made, and annealed. The lowest structures were climbed to saddles, or scanned along those bonds. Where the top was low, the precursor was also drawn back out by stages, to look for a higher point on its way in. DFT then converged the best path's top and its products, but didn't follow the path between them. A saddle has a negative curvature in DFT along the reacting bonds, and may have soft unstable motions besides. Where none was reached, the top is a structure that springs held, without the springs' energy, which can lie above or below the true saddle. Where the way in has a top too, the values are for the one whose free energy at 500 K is estimated to be higher, and each rate takes whichever is higher by its own method and temperature. One search or more was repeated with springs that keep the face's reacting atoms or the attacked inhibitor in place, as its first path had strayed. That can also bar a real path, such as one that pulls an atom out of the face. A second learned potential also annealed some of the best structures, and its structure is used where DFT found that clearly lower. A lower pose or path, or another reaction altogether, may exist.", "states": "All of these are r²SCAN+rVV10's, unless a key names another method. An atom's number is its place in the cell, and a bonded neighbour is any atom within about 1.3 times the sum of the covalent radii, which at a saddle can be a mere contact. Energies count from the surface before the step, with any arriving gas far away. Atoms' moments are Hirshfeld's. A slab's gap and edges are those of the whole thin slab at its k-points, surface states and underside included, so they aren't the material's own. The dipole is the whole cell's, and is positive where its positive end is on top. The room above a site is the mean distance to the inhibitors' nearest heavy atom from points 1.5, 3 and 4.5 Å above it, each counted up to 6 Å. Positions are those of the precursor and the atoms that hold it, with the vacuum along +z.", "rates": "Rates are by transition-state theory, from each named method's energies on r²SCAN+rVV10's structures, with a value for each temperature. The spread is the range of the methods' logarithms. rev-vdW-DF2 and optB88-vdW are close kin, so their agreement shows little. Gases are ideal, with their translation, rigid rotation, symmetry number and spin. Calculated vibrations are r²SCAN+rVV10's harmonic ones, of the whole molecule and of the surface's light atoms that it engages. A small imaginary one counts as real, and any under 50 cm⁻¹ is raised to that. Vibrations from the clean face are r²SCAN+rVV10's harmonic ones for the same sort of state without the inhibitor, so they leave out any entropy that crowding takes. Estimated vibrations come from a rule of ours, which turns a gas's rigid motions into soft vibrations and is fitted to calculated ones, so their prefactors are only typical ones. On 919 calculated states, most of them outside that fit, it misses the free energy's thermal part by 12% on average (about 13-fold in a rate at 280 °C), and by far more with bulky ligands, so it's shifted to match a like calculated state where there is one. Every site is taken to cover 0.2 nm², to match the calculated one, to ignore its neighbours and to trap each molecule that strikes it while it's empty. Desorption follows from that by detailed balance. “At once” marks a constant over kT/h, about 10¹³ s⁻¹, where this theory fails and no spread is given. A reaction's rate is how fast an unreacted site is converted for good, if that were its only reaction. A product can fall back until its by-product leaves, or until a further step uses it up, which is assumed to take a second. Only the time that a site spends unreacted is counted, so a rate can exceed that step's. A reaction with no barrier, whose product lies below the bound molecule, is taken straight from the gas, with no wait as that molecule, so its rate is an upper limit. The rate includes the wait for a molecule, so it can't exceed the collisions, and methods that all reach that limit may still differ on the barrier. Tunnelling, other conformers and a weakly bound molecule's free gliding are left out, so the spread isn't the whole error. These are single steps on an ideal face, and not rates of growth."}, "known_errors": ["This method's transition states missed our check against measurements: r²SCAN+rVV10 put 18 of 19, mostly of small molecules on silicon and metals, lower against the gas than experiments do, and was off by 0.38 eV on average (76% of their mean size, or 3.7 decades in a rate at 250 °C), and rev-vdW-DF2 by 0.30 eV (59%). A second check judged r²SCAN+rVV10's mean errors by pass marks that we fixed beforehand. Its measurements are mostly of small molecules, and its desorptions mostly of weakly bound ones, near 200 K. The 55 free-energy barriers to desorption from metals were 22% off, mostly too high, which passes, but is no better than guessing one value for all (rev-vdW-DF2 was 30% off, mostly too low, and misses). Without Au and Ag r²SCAN+rVV10's error is 32%, which would miss. The 31 on bare oxides and graphite were 18% off, which passes (rev-vdW-DF2 was 29% off, and misses). The 20 prefactors of desorption were 1.5 decades off, mostly too high, which only just passes, but is no better than guessing one value for all. The 16 free-energy barriers to a first reaction on metals were 26% off, mostly too low, which misses (rev-vdW-DF2 was 26% off, mostly too low, and misses). The 14 free-energy barriers to a layer's decomposition on metals were 51% off, mostly too high, which misses, and is no better than guessing one value for all (rev-vdW-DF2 was 50% off, and misses). The worst was four times too high, in a perfect layer that left its fragments no free site, and 3 more layers gave no value. The 10 chances that a precursor reacts at a collision were 4.2 decades off, too high in 8, which misses, and is no better than guessing one value for all (rev-vdW-DF2 was 4.0 decades off, too high in 8, and misses). About half of those references are our estimates from the dose that saturates a face, whereas the calculation is for its best site. The 12 chances that H₂ or CH₄ reacts at a collision with a metal were 1.6 decades off, too high in 12, which passes (rev-vdW-DF2 was 1.0 decades off, too high in 10, and passes). The 43 full layers' densities were 27% off, which misses. On metals the outcome was right for 42 of 43 molecules that react on heating, and 18 of 27 that leave whole, which misses. Another 5 of its slowest cases hadn't ended. No rate was checked for a precursor of Mo, Ru or Hf, on a native oxide, or for any precursor on a layer.", "The layer is one packing in a small periodic cell, on an ideal slab, and a missing molecule repeats in every cell. A real layer has a range of gaps, and boundaries and dirt, and can spread aside to make room. A co-reactant can also change it, as by hydrolysing a silane's remaining ligands. So these numbers don't say whether a real film grows. No barrier in a layer has been checked against a measurement.", "Forty cases on layers were searched again, from another seed and with twice the effort. In r²SCAN+rVV10, 76 bound states moved by 0.06 eV on average (5% of the binding), and three were lower by 0.2 to 0.9 eV. 126 reactions' tops moved by 0.15 eV (13% of their mean distance from the gas's level): 12 were lower by 0.2 to 1.3 eV, and 14 higher by 0.2 to 1.0. So the fastest rate at 250 °C moved over a hundredfold on 17 of 75 faces. Both searches share their potentials and their rules for sites, and can miss the same path.", "Outside the rates, energies are electronic ones, extrapolated to no smearing, with no zero-point, thermal or entropy terms and no spin–orbit coupling. They hold for this slab and coverage, and the slab's size wasn't varied for this case.", "These are calculated steps on ideal slabs, and no forecast of whether or where a film grows, even where the methods agree. A rule that we built on such steps called 22 of 50 published cases of selective deposition rightly (44%), where always saying “no selectivity” gets 25.", "On the cobalt oxide, rev-vdW-DF2 and optB88-vdW nearly close the slab's gap (to 0.1 and 0.2 eV, against 0.9 in r²SCAN+rVV10 and 2.6 in HSE06-D3(BJ)), so their values there deserve less trust. For two layers' loss by heat they put the products 0.4 to 1.1 eV (18 to 36%) below r²SCAN+rVV10's, where HSE06-D3(BJ) put them 0.3 eV above."], "doubts": ["A real native oxide is disordered, has the metal beneath it, and is closer to Co(OH)₂ and rock-salt CoO, whose Co has six bonds. Wurtzite stands in for those because a rock-salt slab had several orbital states within about 0.1 eV, between which repeated runs differed. No Hubbard U is applied to Co."], "on_the_full_layer": {"the_layer_alone": {"room_above_the_roomiest_site_Å": 3.6, "moments_muB": {"cell": 0.0, "Co87": -2.59, "Co86": 2.59, "Co82": -2.57, "Co93": 2.55}, "gap_eV": {"r²SCAN+rVV10": 0.98, "HSE06-D3(BJ)": 2.67}, "band_edges_from_the_vacuum_eV": {"r²SCAN+rVV10": {"highest_filled": -3.76, "lowest_empty": -2.79}, "HSE06-D3(BJ)": {"highest_filled": -4.94, "lowest_empty": -2.27}}, "dipole_e_Å": -0.39}, "binding": {"value": {"quantity": "adsorption energy of the whole precursor, which is negative where it binds", "eV": {"r²SCAN+rVV10": -1.14, "HSE06-D3(BJ)": -1.28, "optB88-vdW": -1.24, "rev-vdW-DF2": -0.9}, "agreement": "The slab's 4 methods with dispersion agree on the sign, and span 0.38 eV, or 33% of r²SCAN+rVV10's value."}, "held_by": "bonding of its Mo to an inhibitor's O and hydrogen bonding of its O to an inhibitor's H", "shortest_distances_Å": {"its O to an inhibitor's H": 1.71, "its Mo to an inhibitor's O": 2.11}, "height_of_its_Mo_above_the_undisturbed_layer's_highest_heavy_atom_Å": -2.2, "bader_charge_of_the_bound_molecule_e": -0.17, "changes_among_the_surface's_own_bonds": "Co94–O126 parted"}, "reactions": [{"sort": "scission of its Mo–Cl bond", "equation": "MoO₂Cl₂ → MoO₂Cl* + Cl*", "outcome": "DFT converged a saddle, which in the learned potential leads from the whole precursor to the products. On the way in between the inhibitors, the potential found no hump that lay above both its own top of the reaction and a level 1.1 eV under the gas.", "values": [{"quantity": "energy of the saddle, from the layer and the gas apart", "eV": {"r²SCAN+rVV10": -0.01, "HSE06-D3(BJ)": 0.01, "optB88-vdW": -0.07, "rev-vdW-DF2": 0.19}, "agreement": "The slab's 4 methods with dispersion disagree on the sign, and span 0.26 eV."}, {"quantity": "barrier, from the bound precursor to the saddle", "eV": {"r²SCAN+rVV10": 1.13, "HSE06-D3(BJ)": 1.29, "optB88-vdW": 1.18, "rev-vdW-DF2": 1.09}, "agreement": "The slab's 4 methods with dispersion span 0.20 eV, or 18% of r²SCAN+rVV10's value."}, {"quantity": "that top less the same reaction's on the clean face, each from its own reactants apart, in its own cell and at its own best site, which needn't be the same one", "eV": {"r²SCAN+rVV10": 2.47, "HSE06-D3(BJ)": 2.58, "optB88-vdW": 2.21, "rev-vdW-DF2": 2.26}, "agreement": "The slab's 4 methods with dispersion agree on the sign, and span 0.37 eV, or 15% of r²SCAN+rVV10's value."}, {"quantity": "reaction energy with all the products on the surface, from the layer and the gas apart", "eV": {"r²SCAN+rVV10": -0.83, "HSE06-D3(BJ)": -0.92, "optB88-vdW": -0.95, "rev-vdW-DF2": -0.7}, "agreement": "The slab's 4 methods with dispersion agree on the sign, and span 0.25 eV, or 30% of r²SCAN+rVV10's value."}], "states": [{"state": "the reaction's top", "energy_eV": -0.01, "lengths_Å": {"Mo197–O109": 2.52, "Cl200–Co82": 4.16, "Mo197–Cl200": 2.47}, "height_of_its_Mo_above_the_undisturbed_layer's_highest_heavy_atom_Å": -3.7, "other_changes_among_the_surface's_own_bonds": "Co82–O107, Co86–O107 and Co87–O107 parted", "bonded_neighbours_Å": {"Co82": "O78 1.95, O67 1.96, O66 1.98, O128 1.99", "O109": "H177 0.99, H110 1.02, Co87 2.11, Mo197 2.52", "Mo197": "O198 1.68, O199 1.76, O107 1.97, O109 2.52, Cl201 2.33, Cl200 2.47", "Cl200": "Mo197 2.47"}, "bader_charges_e": {"Co82": 1.29, "O109": -1.3, "Mo197": 2.62, "Cl200": -0.64}, "moments_muB": {"cell": 0.0, "Co93": 2.56, "Co87": -2.56, "Co86": 2.54, "Co95": 2.54}, "gap_eV": {"r²SCAN+rVV10": 0.98, "HSE06-D3(BJ)": 2.56}, "dipole_e_Å": -1.38}, {"state": "the products on the surface", "energy_eV": -0.83, "lengths_Å": {"Mo197–O109": 1.93, "Cl200–Co82": 2.26, "Mo197–Cl200": 3.81}, "height_of_its_Mo_above_the_undisturbed_layer's_highest_heavy_atom_Å": -3.6, "other_changes_among_the_surface's_own_bonds": "H110–O127 formed, and Co82–O107 and Co86–O107 parted", "bonded_neighbours_Å": {"Co82": "O78 1.91, O67 1.96, O66 1.96, Cl200 2.26", "O109": "H177 1.00, Mo197 1.93", "Mo197": "O198 1.68, O199 1.75, O109 1.93, O107 2.05, Cl201 2.35", "Cl200": "Co82 2.26, Co87 2.64, Co86 2.66"}, "bader_charges_e": {"Co82": 1.22, "O109": -1.2, "Mo197": 2.67, "Cl200": -0.63}, "moments_muB": {"cell": 0.0, "Co93": 2.57, "Co86": 2.57, "Co94": -2.56, "Co87": -2.55}, "gap_eV": {"r²SCAN+rVV10": 0.87, "HSE06-D3(BJ)": 2.4}, "dipole_e_Å": -1.25}]}, {"sort": "exchange of its Cl with the face's O–H", "equation": "O–H* + MoO₂Cl₂ → O–MoO₂Cl* + HCl"}, {"sort": "an attack at the inhibitor's own O–H, with the precursor bonding to that group's free O", "equation": "[C₄H₉O₃P]H* + MoO₂Cl₂ → [C₄H₉O₃P]MoOCl₂(OH)*", "outcome": "DFT converged a saddle, which in the learned potential leads from the whole precursor to the products. On the way in between the inhibitors, the potential found no hump that lay above both its own top of the reaction and a level 1.1 eV under the gas.", "doubts": ["Some of these results are doubtful; see the notes after them."], "values": [{"quantity": "energy of the saddle, from the layer and the gas apart", "eV": {"r²SCAN+rVV10": -1.01, "HSE06-D3(BJ)": -0.87, "optB88-vdW": -1.1, "rev-vdW-DF2": -0.79}, "agreement": "The slab's 4 methods with dispersion agree on the sign, and span 0.31 eV, or 31% of r²SCAN+rVV10's value."}, {"quantity": "barrier, from the bound precursor to the saddle", "eV": {"r²SCAN+rVV10": 0.13, "HSE06-D3(BJ)": 0.41, "optB88-vdW": 0.15, "rev-vdW-DF2": 0.1}, "agreement": "The slab's 4 methods with dispersion span 0.31 eV, or 238% of r²SCAN+rVV10's value."}, {"quantity": "reaction energy with all the products on the surface, from the layer and the gas apart", "eV": {"r²SCAN+rVV10": -1.12, "HSE06-D3(BJ)": -0.51, "optB88-vdW": -1.2, "rev-vdW-DF2": -0.88}, "agreement": "The slab's 4 methods with dispersion agree on the sign, and span 0.69 eV, or 62% of r²SCAN+rVV10's value."}], "notes": ["HSE06-D3(BJ)'s values are less sure, since the program warned of the products on the surface (gap may close, unstable filling)."], "states": [{"state": "the reaction's top", "energy_eV": -1.01, "lengths_Å": {"H195–O198": 1.19, "Mo197–O183": 2.05, "O185–H195": 1.2}, "height_of_its_Mo_above_the_undisturbed_layer's_highest_heavy_atom_Å": -2.2, "other_changes_among_the_surface's_own_bonds": "Co94–O126 parted", "bonded_neighbours_Å": {"O183": "P182 1.56, Mo197 2.05", "O185": "H195 1.20, P182 1.55", "H195": "O198 1.19, O185 1.20", "Mo197": "O199 1.68, O198 1.79, O183 2.05, Cl201 2.30, Cl200 2.36", "O198": "H195 1.19, Mo197 1.79"}, "bader_charges_e": {"O183": -1.46, "O185": -1.47, "H195": 0.64, "Mo197": 2.53, "O198": -1.01}, "moments_muB": {"cell": 0.0, "Co82": -2.63, "Co86": 2.61, "Co87": -2.61, "Co94": -2.58}, "gap_eV": {"r²SCAN+rVV10": 0.01, "HSE06-D3(BJ)": 0.5}, "dipole_e_Å": -1.23}, {"state": "the products on the surface", "energy_eV": -1.12, "lengths_Å": {"H195–O198": 0.99, "Mo197–O183": 2.03, "O185–H195": 1.68}, "height_of_its_Mo_above_the_undisturbed_layer's_highest_heavy_atom_Å": -2.3, "other_changes_among_the_surface's_own_bonds": "Co94–O126 parted", "bonded_neighbours_Å": {"O183": "P182 1.57, Mo197 2.03", "O185": "P182 1.51", "H195": "O198 0.99", "Mo197": "O199 1.67, O198 1.88, O183 2.03, Cl201 2.30, Cl200 2.36", "O198": "H195 0.99, Mo197 1.88"}, "bader_charges_e": {"O183": -1.45, "O185": -1.53, "H195": 0.63, "Mo197": 2.45, "O198": -1.12}, "moments_muB": {"cell": -1.35, "Co82": -2.67, "Co87": -2.65, "Co86": 2.61, "Co94": -2.6}, "gap_eV": {"r²SCAN+rVV10": 0.01, "HSE06-D3(BJ)": 0.0}, "dipole_e_Å": -1.6}], "notes_on_the_results": {"doubts": ["Its product's acid group has another O that could also bond to the Mo. That chelate wasn't searched for, and may be lower.", "r²SCAN+rVV10 gives the products on the surface a fractional moment (1.35), as when it spreads a charge too widely."]}}], "rates": {"celsius": [250, 400, 550], "gas_pressure_Pa": 10, "log10_collisions_with_a_site_per_second": [4.2, 4.2, 4.1], "the_whole_molecule": {"vibrations": "estimated", "entropy_of_adsorption_J_per_mol_K_at_400_C_and_1_bar": -211, "desorption": {"log10_prefactor_per_second_at_400_C": 19.0, "arrhenius_activation_energy_eV_at_400_C": {"r²SCAN+rVV10": 1.15, "rev-vdW-DF2": 0.91, "optB88-vdW": 1.25, "HSE06-D3(BJ)": 1.29}, "log10_rate_constant_per_second": {"r²SCAN+rVV10": [7.9, 10.4, 12.0], "rev-vdW-DF2": [10.2, 12.2, "at once"], "optB88-vdW": [6.9, 9.6, 11.3], "HSE06-D3(BJ)": [6.5, 9.3, 11.1], "spread": [3.7, 2.9, null]}}, "log10_share_of_sites_taken_if_it_did_not_react": {"r²SCAN+rVV10": [-3.7, -6.3, -7.8], "rev-vdW-DF2": [-6.0, -8.0, -9.3], "optB88-vdW": [-2.7, -5.4, -7.2], "HSE06-D3(BJ)": [-2.3, -5.1, -6.9], "spread": [3.7, 2.9, 2.4]}}, "reactions": [{"equation": "MoO₂Cl₂ → MoO₂Cl* + Cl*", "note": "By r²SCAN+rVV10 at 250 °C its product mostly falls back, so its rate rests on the assumed further step, and would be higher if that is quicker.", "vibrations": "from the clean face and estimated", "over_its_transition_state_from_the_bound_molecule": {"log10_prefactor_per_second_at_400_C": 14.5, "log10_rate_constant_per_second": {"r²SCAN+rVV10": [2.3, 5.0, 6.7], "rev-vdW-DF2": [2.6, 5.2, 6.9], "optB88-vdW": [1.8, 4.6, 6.4], "HSE06-D3(BJ)": [0.6, 3.7, 5.7], "spread": [2.0, 1.5, 1.2]}}, "log10_rate_per_site_per_second_if_it_were_the_only_reaction": {"r²SCAN+rVV10": [-6.0, -7.6, -8.5], "rev-vdW-DF2": [-7.3, -8.5, -9.3], "optB88-vdW": [-4.8, -6.7, -7.8], "HSE06-D3(BJ)": [-5.1, -6.9, -8.0], "spread": [2.5, 1.8, 1.5]}}, {"equation": "O–H* + MoO₂Cl₂ → O–MoO₂Cl* + HCl"}, {"equation": "[C₄H₉O₃P]H* + MoO₂Cl₂ → [C₄H₉O₃P]MoOCl₂(OH)*, where the inhibitor's group is in square brackets", "note": "By r²SCAN+rVV10 at 250 °C its product mostly falls back, so its rate rests on the assumed further step, and would be higher if that is quicker.", "vibrations": "estimated", "over_its_transition_state_from_the_bound_molecule": {"log10_prefactor_per_second_at_400_C": 13.2, "log10_rate_constant_per_second": {"r²SCAN+rVV10": [11.9, 12.2, 12.4], "rev-vdW-DF2": [12.2, 12.4, 12.6], "optB88-vdW": [11.8, 12.1, 12.3], "HSE06-D3(BJ)": [9.2, 10.1, 10.7], "spread": [3.0, 2.3, 1.9]}}, "log10_rate_per_site_per_second_if_it_were_the_only_reaction": {"r²SCAN+rVV10": [-2.9, -5.1, -6.4], "rev-vdW-DF2": [-5.2, -6.9, -7.9], "optB88-vdW": [-2.1, -4.5, -6.0], "HSE06-D3(BJ)": [-8.8, -9.7, -10.2], "spread": [6.7, 5.2, 4.2]}}]}}, "on_the_layer_with_one_molecule_missing": {"the_layer_alone": {"room_above_the_roomiest_site_Å": 3.9, "moments_muB": {"cell": 0.0, "Co86": 2.6, "Co87": -2.58, "Co82": -2.58, "Co96": -2.52}, "gap_eV": {"r²SCAN+rVV10": 0.92, "HSE06-D3(BJ)": 2.67}, "band_edges_from_the_vacuum_eV": {"r²SCAN+rVV10": {"highest_filled": -4.2, "lowest_empty": -3.27}, "HSE06-D3(BJ)": {"highest_filled": -5.45, "lowest_empty": -2.79}}, "dipole_e_Å": -0.77}, "binding": {"doubts": ["Some of these results are doubtful; see the notes after them."], "value": {"quantity": "adsorption energy of the whole precursor, which is negative where it binds", "eV": {"r²SCAN+rVV10": -2.2, "HSE06-D3(BJ)": -2.14, "optB88-vdW": -2.11, "rev-vdW-DF2": -1.83}, "agreement": "The slab's 4 methods with dispersion agree on the sign, and span 0.37 eV, or 17% of r²SCAN+rVV10's value."}, "held_by": "bonding of its Mo to the face's O, bonding of its O to the face's Co, hydrogen bonding of its Cl to an inhibitor's H and hydrogen bonding of its Cl to the face's H", "shortest_distances_Å": {"its Mo to the face's O": 2.1, "its O to the face's Co": 1.87}, "height_of_its_Mo_above_the_undisturbed_layer's_highest_heavy_atom_Å": -3.7, "bader_charge_of_the_bound_molecule_e": -0.32, "changes_among_the_surface's_own_bonds": "O107–H116 and O117–H158 formed, and Co82–O128, Co86–O107, Co87–O107, Co91–O117, O105–H116 and O115–H158 parted", "notes_on_the_results": {"doubts": ["A proton of the surface has already moved in the bound state, from which no path was searched, so a barrier from it is an upper limit, and a rate that waits on it a lower one."]}}, "reactions": [{"sort": "scission of its Mo–Cl bond", "equation": "MoO₂Cl₂ → MoO₂Cl* + Cl*"}, {"sort": "exchange of its Cl with the face's O–H", "equation": "O–H* + MoO₂Cl₂ → O–MoO₂Cl* + HCl"}, {"sort": "an attack at the O that anchors the inhibitor, with a ligand going to the face's Co", "equation": "[C₄H₉O₃P]* + MoO₂Cl₂ → Cl* + [C₄H₉O₃P]MoO₂Cl*", "outcome": "No barrier to the change of bonds was calculated, since in the learned potential this path's top lay over 0.4 eV under the gas, and the precursor didn't stay whole at its start.", "values": [{"quantity": "reaction energy with all the products on the surface, from the layer and the gas apart", "eV": {"r²SCAN+rVV10": -1.84, "HSE06-D3(BJ)": -2.05, "optB88-vdW": -1.69, "rev-vdW-DF2": -1.4}, "agreement": "The slab's 4 methods with dispersion agree on the sign, and span 0.65 eV, or 35% of r²SCAN+rVV10's value."}], "states": [{"state": "the products on the surface", "energy_eV": -1.84, "lengths_Å": {"Mo178–O165": 2.02, "Cl181–Co86": 2.27, "Mo178–Cl181": 3.08}, "height_of_its_Mo_above_the_undisturbed_layer's_highest_heavy_atom_Å": -3.2, "other_changes_among_the_surface's_own_bonds": "Co85–O164, Co88–O166, Co89–O113, Co94–O128, Co95–O126, O107–H177 and O117–H158 formed, and Co82–O128, Co85–O165, Co86–O107, Co87–O107, Co88–O164, Co94–O126, Co95–O117, O109–H177 and 1 more parted", "bonded_neighbours_Å": {"Co86": "O71 1.94, O70 1.95, O66 1.97, Cl181 2.27", "O165": "P163 1.56, Mo178 2.02", "Mo178": "O179 1.68, O180 1.71, O165 2.02, O115 2.05, Cl182 2.36", "Cl181": "Co86 2.27"}, "bader_charges_e": {"Co86": 1.24, "O165": -1.46, "Mo178": 2.67, "Cl181": -0.69}, "moments_muB": {"cell": 0.0, "Co84": -2.56, "Co89": -2.56, "Co88": 2.55, "Co82": -2.53}, "gap_eV": {"r²SCAN+rVV10": 0.97, "HSE06-D3(BJ)": 2.56}, "dipole_e_Å": -1.21}], "notes_on_the_results": {"doubts": ["Bonds that the equation doesn't show have changed in the products on the surface (Co89–O166 parted), and its energy includes that."]}}, {"sort": "the reaction of a pose as DFT relaxed it", "equation": "MoO₂Cl₂ → its products* (Mo–Cl parted)", "outcome": "A pose that the learned potential had reached from the gas, with springs keeping the precursor whole, reacted as DFT relaxed it. No barrier before that pose was searched for.", "values": [{"quantity": "reaction energy with all the products on the surface, from the layer and the gas apart", "eV": {"r²SCAN+rVV10": -2.46, "HSE06-D3(BJ)": -2.68, "optB88-vdW": -2.44, "rev-vdW-DF2": -2.16}, "agreement": "The slab's 4 methods with dispersion agree on the sign, and span 0.52 eV, or 21% of r²SCAN+rVV10's value."}], "states": [{"state": "the products on the surface", "energy_eV": -2.46, "height_of_its_Mo_above_the_undisturbed_layer's_highest_heavy_atom_Å": -3.5, "other_changes_among_the_surface's_own_bonds": "Co90–O105, O107–H116 and O117–H158 formed, and Co82–O107, Co87–O107, Co91–O117, O105–H116 and O115–H158 parted", "bonded_neighbours_Å": {"Mo178": "O180 1.69, O179 1.71, O115 2.02, O105 2.04, Cl182 2.36"}, "bader_charges_e": {"Mo178": 2.66}, "moments_muB": {"cell": 0.0, "Co95": 2.56, "Co94": -2.53, "Co90": 2.53, "Co84": -2.52}, "gap_eV": {"r²SCAN+rVV10": 1.0, "HSE06-D3(BJ)": 2.71}, "dipole_e_Å": -1.4}], "positions_Å": {"the products on the surface": "Co91 3.14 7.34 12.89; O105 3.90 4.32 14.72; O115 6.01 5.60 14.61; Mo178 4.94 5.14 16.26; O179 5.33 6.64 17.01; O180 6.01 4.00 16.90; Cl181 2.99 7.33 15.13; Cl182 3.00 4.55 17.47"}}], "rates": {"celsius": [250, 400, 550], "gas_pressure_Pa": 10, "log10_collisions_with_a_site_per_second": [4.2, 4.2, 4.1], "the_whole_molecule": {"vibrations": "estimated", "entropy_of_adsorption_J_per_mol_K_at_400_C_and_1_bar": -187, "desorption": {"log10_prefactor_per_second_at_400_C": 17.7, "arrhenius_activation_energy_eV_at_400_C": {"r²SCAN+rVV10": 2.12, "rev-vdW-DF2": 1.76, "optB88-vdW": 2.03, "HSE06-D3(BJ)": 2.06}, "log10_rate_constant_per_second": {"r²SCAN+rVV10": [-2.7, 1.8, 4.7], "rev-vdW-DF2": [0.8, 4.6, 7.0], "optB88-vdW": [-1.8, 2.5, 5.3], "HSE06-D3(BJ)": [-2.1, 2.3, 5.1], "spread": [3.5, 2.8, 2.3]}}, "log10_share_of_sites_taken_if_it_did_not_react": {"r²SCAN+rVV10": [0.0, 0.0, -0.7], "rev-vdW-DF2": [0.0, -0.6, -2.9], "optB88-vdW": [0.0, 0.0, -1.2], "HSE06-D3(BJ)": [0.0, 0.0, -1.0], "spread": [0.0, 0.6, 2.2]}}, "reactions": [{"equation": "MoO₂Cl₂ → MoO₂Cl* + Cl*"}, {"equation": "O–H* + MoO₂Cl₂ → O–MoO₂Cl* + HCl"}, {"equation": "[C₄H₉O₃P]* + MoO₂Cl₂ → Cl* + [C₄H₉O₃P]MoO₂Cl*, where the inhibitor's group is in square brackets", "note": "No barrier was found on the path to its product. By r²SCAN+rVV10 at 250 °C its product mostly falls back, so its rate rests on the assumed further step, and would be higher if that is quicker.", "vibrations": "estimated", "log10_rate_per_site_per_second_if_it_were_the_only_reaction": {"r²SCAN+rVV10": [-3.2, -2.3, -2.4], "rev-vdW-DF2": [-3.9, -3.4, -5.0], "optB88-vdW": [-3.8, -2.8, -3.3], "HSE06-D3(BJ)": [-0.5, -0.3, -1.1], "spread": [3.4, 3.1, 3.9]}}, {"equation": "MoO₂Cl₂ → its products* (Mo–Cl parted)", "note": "No barrier was found on the path to its product. By r²SCAN+rVV10 at 550 °C its product mostly falls back, so its rate rests on the assumed further step, and would be higher if that is quicker.", "vibrations": "estimated", "log10_rate_of_first_reaching_its_product_per_site_per_second": {"r²SCAN+rVV10": [4.2, 4.2, 4.1], "rev-vdW-DF2": [4.2, 4.2, 4.1], "optB88-vdW": [4.2, 4.2, 4.1], "HSE06-D3(BJ)": [4.2, 4.2, 4.1], "spread": [0.0, 0.0, 0.0]}, "log10_rate_per_site_per_second_if_it_were_the_only_reaction": {"r²SCAN+rVV10": [4.2, 4.0, 1.4], "rev-vdW-DF2": [4.2, 2.4, -0.3], "optB88-vdW": [4.2, 4.0, 1.4], "HSE06-D3(BJ)": [4.2, 4.2, 2.8], "spread": [0.0, 1.8, 3.1]}}]}}, "run_times": ["annealing of the layer with the learned potential PET-MAD and D3(BJ), 2 runs (177 to 196 atoms): 531 to 1,301 s each on 16 vCPUs (AMD EPYC).", "search for the precursor's poses on the layer with the learned potential PET-MAD and D3(BJ), 2 runs (182 to 201 atoms): 1,121 to 1,221 s each on 16 vCPUs (AMD EPYC).", "search for the precursor's reaction in the layer with the learned potential PET-MAD and D3(BJ), 8 runs (182 to 201 atoms): 2,488 to 4,139 s each on 16 vCPUs (AMD EPYC, Intel Xeon).", "r²SCAN+rVV10 relaxation of a molecule in the DFT code, with the learned potential PET-MAD choosing the steps, 2 runs (2 to 5 atoms): 15 to 22 s each on 8 vCPUs (AMD EPYC).", "r²SCAN+rVV10 single point of a molecule in the DFT code, with a search for lower electronic states, 2 runs (2 to 5 atoms): 16 to 33 s each on 8 vCPUs (AMD EPYC).", "r²SCAN+rVV10 relaxation, with the learned potential PET-MAD, given Zn for Co, choosing the steps, 22 runs (177 to 201 atoms): 551 to 5,298 s each on 16 vCPUs (AMD EPYC, Intel Xeon).", "anneals by molecular dynamics, and relaxations with a learned potential, and not DFT, 10 runs (182 to 201 atoms): 147 to 214 s each on one shared H100.", "r²SCAN+rVV10 single point, with a search for lower electronic states, 18 runs (177 to 201 atoms): 223 to 2,615 s each on 16 vCPUs (AMD EPYC, Intel Xeon).", "r²SCAN+rVV10 search for a saddle in the DFT code, with the learned potential PET-MAD, given Zn for Co, choosing the steps, 10 runs (182 to 201 atoms): 1,151 to 6,915 s each on 16 vCPUs (AMD EPYC, Intel Xeon).", "rev-vdW-DF2 single point, with a search for lower electronic states, 2 runs (177 to 196 atoms): 146 to 640 s each on 16 vCPUs (AMD EPYC, Intel Xeon).", "optB88-vdW single point, with a search for lower electronic states, 2 runs (177 to 196 atoms): 775 to 996 s each on 16 vCPUs (Intel Xeon).", "HSE06-D3(BJ) single point, with a search for lower electronic states, 2 runs (177 to 196 atoms): 1,444 to 2,052 s each on 16 vCPUs (AMD EPYC).", "rev-vdW-DF2 single point of a molecule in the DFT code, with a search for lower electronic states, 2 runs (2 to 5 atoms): 15 to 16 s each on 8 vCPUs (AMD EPYC).", "optB88-vdW single point of a molecule in the DFT code, with a search for lower electronic states, 2 runs (2 to 5 atoms): 11 to 15 s each on 8 vCPUs (AMD EPYC).", "HSE06-D3(BJ) single point of a molecule in the DFT code, with a search for lower electronic states, 2 runs (2 to 5 atoms): 14 to 23 s each on 8 vCPUs (AMD EPYC).", "rev-vdW-DF2 single points on 8 structures in the DFT code, with a search for lower electronic states, 2 runs (182 to 201 atoms): 2,759 to 9,802 s each on 16 vCPUs (Intel Xeon).", "optB88-vdW single points on 8 structures in the DFT code, with a search for lower electronic states, 2 runs (182 to 201 atoms): 1,539 to 7,583 s each on 16 vCPUs (AMD EPYC, Intel Xeon).", "HSE06-D3(BJ) single points on 8 structures in the DFT code, with a search for lower electronic states (201 atoms): 16,312 s on 32 vCPUs (Intel Xeon).", "r²SCAN+rVV10 force constants by finite differences in the DFT code, 2 runs (196 to 201 atoms): 1,326 to 6,081 s each on 16 vCPUs (AMD EPYC, Intel Xeon).", "r²SCAN+rVV10 force constants by finite differences in the DFT code (5 atoms): 143 s on 8 vCPUs (AMD EPYC).", "HSE06-D3(BJ) single points on 8 structures in the DFT code, with a search for lower electronic states (182 atoms): 33,005 s on 16 vCPUs (Intel Xeon)."]}